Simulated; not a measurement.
{"material": "amorphous Hf₇₀Ta₃₀ oxide", "family": "amorphous high-κ oxides", "design": {"base": "Hf", "second": "Ta", "second_percent": 30, "third": null, "third_percent": 0, "fourth": null, "fourth_percent": 0, "nitrogen": 0}, "nominal_atomic_percent": {"Hf": 22.22, "O": 68.25, "Ta": 9.52}, "method": "One cell of this glass, which learned potentials quenched from the melt and DFT then relaxed. One cell's values scatter about the glass's. Springs kept the hot anions from pairing. So fast a quench leaves more disorder than a real glass has, and the composition may really crystallise or unmix. VASP then calculated the cells in r²SCAN+rVV10 at one k-point, without spin. A learned potential proposes how the ions follow a strain or a field, and directions in which it slides are pinned. That can leave one cell's modulus a fifth too high. The moduli are Voigt's averages, an upper bound. Neighbours are counted within 1.32 times the cation's usual distance to its three nearest anions, and their means are over the cations. The mean bond length averages each kind of bond's median. The formation energy is from the elements' crystals and molecules, with no correction. The electrons' responses are plain r²SCAN's. The spectrum is of independent electrons on a finer mesh, with the empty bands raised by HSE06's shift. Tauc's line is fitted where α is 30,000 to 200,000 per cm, and no gap is given where it ends well below the cells' lowest transitions. The index is at 633 nm, from ε∞ in a finite field, with that spectrum's dispersion.", "check_against_measurements": {"summary": "Against measurements on dense films and bulk glasses of oxides and oxynitrides, this method's mean error, and its root-mean-square error in a change, were: density 1% low and 5% (45 cases); Young's modulus 18% low and 21% (29 cases); index 1% high and 3% (34 cases); dielectric constant κ 3% low and 37% (76 cases); Tauc gap 13% low and 23% (31 cases, and 1 with no value). Over amorphous materials of all sorts, they were 1% high and 2% for 50 bond lengths, and 1% high and 13% for 53 coordination numbers. No formation energy or thermal conductivity was compared.", "properties": {"density": {"bar": "met", "least_change_taken_as_resolved": "12%"}, "Young's modulus": {"bar": "missed, with an error in a change of 21% (23% among films), against a bar of 11% and 64% for predicting no change", "least_change_taken_as_resolved": "26%"}, "refractive index": {"bar": "missed, with an error in a change of 4.1% among films, against a bar of 3.5% and 19% for predicting no change", "least_change_taken_as_resolved": "7%"}, "dielectric constant κ": {"bar": "missed, with an error in a change of 37% (45% among films), against a bar of 15% and 90% for predicting no change", "least_change_taken_as_resolved": "57%"}, "Tauc gap": {"bar": "missed, with an error in a change of 23%, against a bar of 9% and 39% for predicting no change", "least_change_taken_as_resolved": "26%"}, "mean bond length": {"bar": "missed, with an error in a change of 2.7% among films, against a bar of 2% and 22% for predicting no change", "least_change_taken_as_resolved": "4%"}, "mean coordination number": {"bar": "missed, with an error in a change of 13% (15% among films), against a bar of 10% and 69% for predicting no change", "least_change_taken_as_resolved": "17%"}}}, "atoms_in_the_cell": {"Hf": 23, "O": 71, "Ta": 10}, "density_g_per_cm3": 8.516, "youngs_modulus_gpa": 128.351, "mean_coordination": 6.121, "mean_bond_length_angstrom": 2.065, "formation_energy_ev_per_atom": -3.473, "static_dielectric_constant": 17.378, "refractive_index": 2.061, "tauc_gap_ev": 4.95, "bulk_modulus_gpa": 108.377, "shear_modulus_gpa": 49.266, "electronic_dielectric_constant": 4.11, "hse06_gap_between_levels_at_gamma_ev": 4.821, "failures": [], "structure_from_the_learned_potential": {"cubic_cell_side_angstrom": 11.143, "positions_angstrom": {"Hf": [[9.358, 5.939, 6.013], [4.805, 7.307, 3.664], [10.513, 3.978, 8.693], [8.144, 9.341, 8.861], [9.477, 1.544, 7.238], [7.098, 8.777, 5.207], [5.208, 2.99, 9.401], [2.059, 9.273, 10.245], [7.356, 0.338, 0.192], [8.105, 8.341, 2.054], [8.015, 3.453, 5.116], [1.739, 3.224, 0.674], [10.917, 5.924, 0.939], [10.498, 11.035, 0.521], [8.205, 3.493, 10.817], [5.418, 5.46, 6.513], [6.433, 0.431, 6.968], [3.435, 10.147, 4.664], [1.937, 8.479, 2.182], [7.567, 5.303, 2.523], [3.42, 5.996, 0.436], [6.374, 6.062, 9.985], [4.545, 8.335, 7.52]], "O": [[1.569, 5.206, 0.081], [5.34, 9.238, 4.166], [4.66, 3.595, 7.2], [5.336, 2.77, 1.979], [0.712, 9.637, 0.783], [4.568, 4.802, 10.355], [9.912, 8.672, 8.193], [3.285, 6.674, 6.898], [8.723, 10.201, 1.44], [3.413, 9.658, 0.802], [9.738, 5.86, 8.043], [5.558, 7.412, 5.796], [6.625, 2.156, 10.757], [0.577, 7.103, 2.294], [5.233, 0.124, 0.358], [2.235, 0.891, 5.224], [0.149, 4.037, 1.805], [8.341, 11.113, 7.734], [6.543, 3.968, 3.851], [8.512, 7.662, 6.022], [7.364, 10.92, 5.026], [7.32, 5.046, 6.281], [3.206, 2.433, 10.075], [9.672, 3.632, 6.53], [1.491, 10.223, 3.548], [2.867, 1.378, 7.64], [1.393, 8.249, 8.649], [4.878, 1.02, 5.797], [7.23, 5.144, 0.464], [9.104, 2.571, 9.048], [3.55, 7.184, 2.078], [3.987, 9.21, 9.363], [6.879, 4.21, 9.23], [8.748, 2.001, 3.77], [6.319, 8.822, 1.348], [4.388, 5.483, 4.633], [8.973, 5.043, 4.192], [1.017, 5.477, 8.365], [9.124, 10.606, 10.214], [0.26, 6.3, 5.817], [3.721, 2.959, 4.295], [2.163, 7.595, 0.081], [0.284, 1.688, 0.965], [8.594, 9.294, 3.745], [6.872, 0.511, 2.259], [9.876, 4.659, 10.496], [2.137, 3.868, 6.246], [6.591, 10.026, 10.052], [0.334, 2.377, 3.725], [4.961, 7.308, 10.87], [3.18, 4.372, 1.823], [0.797, 3.103, 9.965], [4.241, 0.222, 3.322], [5.487, 5.692, 2.277], [9.033, 6.627, 1.726], [1.147, 0.052, 9.878], [8.752, 3.77, 1.791], [7.606, 2.027, 6.45], [7.04, 7.257, 3.494], [3.589, 9.687, 6.565], [2.965, 8.292, 4.074], [2.804, 1.674, 1.461], [0.25, 2.083, 7.837], [7.643, 7.585, 9.699], [8.987, 1.609, 0.702], [10.283, 0.343, 2.77], [5.604, 1.275, 8.48], [10.614, 7.315, 10.598], [6.418, 9.42, 7.254], [5.481, 6.522, 8.193], [10.451, 0.469, 5.673]], "Ta": [[5.083, 9.235, 11.103], [10.16, 2.508, 2.252], [0.583, 0.622, 4.336], [8.29, 0.105, 3.38], [3.556, 2.306, 6.09], [1.774, 5.612, 6.665], [1.71, 1.648, 9.057], [10.916, 7.282, 8.815], [4.503, 1.114, 1.798], [4.603, 4.143, 3.107]]}}, "structure_relaxed_by_dft": {"cubic_cell_side_angstrom": 11.12, "positions_angstrom": {"Hf": [[9.317, 5.929, 6.016], [4.79, 7.308, 3.673], [10.498, 3.967, 8.682], [8.135, 9.309, 8.811], [9.431, 1.547, 7.231], [7.093, 8.769, 5.191], [5.197, 2.977, 9.387], [2.051, 9.256, 10.239], [7.36, 0.324, 0.162], [8.1, 8.33, 2.047], [8.001, 3.447, 5.104], [1.755, 3.223, 0.67], [10.92, 5.927, 0.921], [10.498, 11.025, 0.497], [8.184, 3.488, 10.799], [5.394, 5.443, 6.495], [6.404, 0.42, 6.944], [3.441, 10.161, 4.681], [1.938, 8.484, 2.202], [7.549, 5.308, 2.514], [3.431, 5.996, 0.45], [6.362, 6.045, 9.955], [4.532, 8.303, 7.508]], "O": [[1.577, 5.203, 0.079], [5.331, 9.24, 4.189], [4.651, 3.567, 7.179], [5.35, 2.788, 1.95], [0.709, 9.613, 0.817], [4.552, 4.774, 10.338], [9.925, 8.671, 8.154], [3.299, 6.635, 6.873], [8.704, 10.186, 1.426], [3.398, 9.667, 0.807], [9.718, 5.835, 8.034], [5.556, 7.393, 5.783], [6.614, 2.146, 10.727], [0.596, 7.088, 2.301], [5.23, 0.121, 0.312], [2.215, 0.908, 5.222], [0.146, 4.045, 1.796], [8.309, 11.086, 7.714], [6.522, 3.97, 3.855], [8.481, 7.659, 6.06], [7.344, 10.912, 5.009], [7.304, 5.04, 6.27], [3.188, 2.388, 10.079], [9.638, 3.621, 6.518], [1.489, 10.205, 3.557], [2.838, 1.352, 7.64], [1.431, 8.222, 8.627], [4.812, 0.92, 5.774], [7.206, 5.145, 0.466], [9.076, 2.566, 9.043], [3.555, 7.203, 2.076], [3.976, 9.178, 9.354], [6.865, 4.191, 9.203], [8.723, 2.007, 3.744], [6.304, 8.805, 1.354], [4.362, 5.477, 4.626], [8.958, 5.037, 4.186], [1.027, 5.461, 8.327], [9.103, 10.578, 10.174], [0.244, 6.298, 5.828], [3.748, 2.932, 4.296], [2.164, 7.586, 0.092], [0.304, 1.698, 0.953], [8.585, 9.282, 3.739], [6.848, 0.522, 2.229], [9.866, 4.646, 10.488], [2.117, 3.814, 6.23], [6.589, 9.978, 10.017], [0.318, 2.38, 3.724], [4.966, 7.284, 10.846], [3.168, 4.379, 1.829], [0.821, 3.124, 9.925], [4.244, 0.222, 3.295], [5.473, 5.697, 2.277], [9.028, 6.614, 1.722], [1.071, 0.03, 9.885], [8.707, 3.757, 1.79], [7.562, 2.023, 6.43], [7.033, 7.257, 3.49], [3.545, 9.643, 6.573], [2.971, 8.293, 4.089], [2.822, 1.69, 1.481], [0.224, 2.062, 7.831], [7.647, 7.548, 9.642], [8.988, 1.603, 0.691], [10.266, 0.348, 2.75], [5.571, 1.257, 8.458], [10.611, 7.318, 10.556], [6.398, 9.396, 7.241], [5.457, 6.494, 8.176], [10.381, 0.468, 5.653]], "Ta": [[5.068, 9.222, 11.073], [10.141, 2.517, 2.241], [0.558, 0.617, 4.33], [8.272, 0.112, 3.36], [3.536, 2.275, 6.084], [1.778, 5.582, 6.618], [1.682, 1.62, 9.054], [10.92, 7.265, 8.768], [4.531, 1.113, 1.775], [4.599, 4.134, 3.105]]}}, "run_times": ["melt and quench on the learned potential PET-MAD-S 1.6, 6 runs (101 to 104 atoms): 3,814 to 5,096 s each on 4 vCPUs (Intel Xeon).", "r²SCAN+rVV10 relaxation in VASP, 6 runs (101 to 104 atoms): 381 to 1,982 s each on 16 vCPUs (AMD EPYC, Intel Xeon).", "r²SCAN response to a field in VASP, 4 runs (101 to 104 atoms): 1,697 to 2,745 s each on 16 vCPUs (AMD EPYC, Intel Xeon).", "r²SCAN+rVV10 force constants in VASP, 4 runs (101 to 104 atoms): 551 to 959 s each on 16 vCPUs (AMD EPYC, Intel Xeon).", "r²SCAN+rVV10 elastic constants in VASP, 5 runs (101 to 104 atoms): 888 to 1,680 s each on 16 vCPUs (AMD EPYC, Intel Xeon).", "HSE06 levels in VASP, 4 runs (101 to 104 atoms): 226 to 533 s each on 16 vCPUs (AMD EPYC, Intel Xeon).", "r²SCAN optical spectrum in VASP, 4 runs (101 to 104 atoms): 564 to 952 s each on 16 vCPUs (AMD EPYC, Intel Xeon).", "r²SCAN+rVV10 elastic constants in VASP, with no result: 969 s on 16 vCPUs (Intel Xeon)."]}